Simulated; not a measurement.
{"material": "amorphous Nb₀.₉Ga₀.₁O₂.₄ on GaN", "family": "amorphous insulators on GaN and silicon carbide", "design": {"channel": "GaN", "host": "Nb", "guest": "Ga", "share": 0.1, "nitrogen": 0}, "what": "one cell of amorphous Nb₀.₉Ga₀.₁O₂.₄", "formula": "Ga3Nb27O72", "method": "Quenched from the melt with the learned potential PET-MAD, which also gave the vibrations, and relaxed with its cell in r²SCAN (our DFT code). The gap with vibrations is from one snapshot, so its difference from the gap at rest is noisy. A gap is at Γ. It passes over one filled level for every 20 anions, and up to as many empty ones that are spread over fewer than ten atoms. Our DFT code is version 0.2.0, and VASP is version 6.6.1, in our patched build r10. PET-MAD gives forces in two ways, as the gradient of its energy and by a quicker direct prediction, which needn't agree with it. This cell was quenched with the gradient, and the glasses in the method's own check against measurements with the direct forces. The optical permittivity is from r²SCAN in VASP.", "check_against_measurements": {"summary": "Barriers for holes were compared with 18 photoemission values from three groups, mostly of simple oxides on GaN. A change of insulator within one group's values was 0.63 eV off, against 1.03 eV for predicting no change, but among the metal oxides alone it was hardly better than predicting no change. Barriers for electrons failed the same check (1.6 eV off, no better than no change), and oxynitrides, the interface's own dipole and the other properties are unchecked.", "properties": {"barrier for holes": {"bar": "missed, with an error in a change of 0.63 eV, where 0.5 was allowed and predicting no change gives 1.03", "least_change_taken_as_resolved": "0.65 eV"}}, "failed": {"barrier for electrons": "an error in a change of 1.63 eV, against a bar of 0.50 and 1.60 for predicting no change"}}, "known_limit": "Against 12 measured cases on GaN and SiC, ten of this method's conduction edges were within about 0.8 eV, as often high as low. MgO's was about 3 eV too low, and that of an oxide of Al and Ti 1.5 eV too high. So a change in the barrier for electrons between insulators was no better than predicting none.", "caveats": ["By our own rule, a cell is partly crystallised if its cations' strongest Bragg peak is over half a perfect crystal's. Glassy ones have 0.15 to 0.4 of it, and some lie between.", "The hybrid's gaps of these glasses can miss those of real films by about 2 eV either way. Silica's is 9.9 eV against a measured 8.9 (Afanas'ev and Stesmans, 2000), and MgO's barriers on GaN are 2.3 eV for holes and 0.1 for electrons, against a measured 1.2 and 2.8 (Supardan and colleagues, 2019)."], "quench_ps": 13.8, "partly_crystallised": false, "density_g_cm3": 3.587, "optical_permittivity_zz": 3.652, "gap_ev": {"r2scan": 3.54, "hse06": 4.559, "dielectric_dependent_pbe0": 5.54, "dielectric_dependent_pbe0_with_vibrations": 4.93}, "cations": {"Ga": {"anions_around": 4.333, "median_bond_angstrom": 1.88}, "Nb": {"anions_around": 5.148, "median_bond_angstrom": 1.923}}, "largest_force_left_ev_angstrom": 0.035, "structure_from_learned_potential": {"lattice_angstrom": [[12.134, 0.0, 0.0], [0.0, 12.134, 0.0], [0.0, 0.0, 12.134]], "sites_fractional": [["O", 0.9483, 0.9915, 0.344], ["Nb", 0.7437, 0.1431, 0.5124], ["Nb", 0.1079, 0.8134, 0.5253], ["O", 0.5023, 0.7572, 0.8505], ["Nb", 0.6377, 0.8266, 0.1941], ["O", 0.8071, 0.8402, 0.2524], ["O", 0.2427, 0.8539, 0.4783], ["Nb", 0.0233, 0.0874, 0.4287], ["O", 0.7175, 0.467, 0.8052], ["O", 0.983, 0.1107, 0.732], ["Nb", 0.269, 0.2775, 0.755], ["O", 0.6132, 0.7977, 0.3755], ["O", 0.104, 0.8171, 0.6948], ["O", 0.1245, 0.9862, 0.8466], ["O", 0.3251, 0.7433, 0.0461], ["Nb", 0.9114, 0.4017, 0.0899], ["O", 0.7664, 0.4272, 0.1526], ["O", 0.3851, 0.9531, 0.9284], ["Nb", 0.8617, 0.8517, 0.3868], ["O", 0.3897, 0.2518, 0.057], ["O", 0.6284, 0.9731, 0.2692], ["Nb", 0.0163, 0.9599, 0.7345], ["O", 0.8627, 0.9595, 0.0139], ["O", 0.5481, 0.1126, 0.9003], ["O", 0.5599, 0.4343, 0.6297], ["O", 0.3408, 0.168, 0.8265], ["O", 0.8391, 0.2937, 0.6939], ["O", 0.1736, 0.0452, 0.4216], ["O", 0.8876, 0.2706, 0.0326], ["O", 0.7857, 0.1652, 0.3498], ["Nb", 0.7796, 0.8742, 0.9271], ["O", 0.8172, 0.7147, 0.4634], ["Nb", 0.3702, 0.8058, 0.9175], ["O", 0.4771, 0.0739, 0.1165], ["O", 0.5128, 0.5046, 0.2168], ["O", 0.3077, 0.6218, 0.2677], ["O", 0.6126, 0.0863, 0.4434], ["Nb", 0.1836, 0.6664, 0.7188], ["O", 0.793, 0.1304, 0.8873], ["Nb", 0.8051, 0.5605, 0.4546], ["O", 0.3581, 0.3505, 0.2672], ["O", 0.2538, 0.0855, 0.0312], ["O", 0.4395, 0.9491, 0.4345], ["O", 0.1033, 0.5847, 0.8197], ["O", 0.1706, 0.4315, 0.3759], ["Nb", 0.6574, 0.5319, 0.1931], ["Nb", 0.1057, 0.4316, 0.8767], ["O", 0.1561, 0.2283, 0.6672], ["O", 0.8972, 0.8963, 0.7971], ["Nb", 0.6963, 0.3737, 0.6833], ["Nb", 0.3038, 0.972, 0.3645], ["O", 0.0625, 0.4333, 0.0205], ["Nb", 0.1346, 0.1099, 0.945], ["O", 0.7007, 0.5196, 0.3491], ["O", 0.5887, 0.8596, 0.6052], ["Nb", 0.0386, 0.3816, 0.3771], ["O", 0.3413, 0.1087, 0.2906], ["O", 0.7653, 0.9439, 0.4686], ["Nb", 0.6737, 0.123, 0.2574], ["O", 0.0108, 0.3429, 0.5353], ["O", 0.9152, 0.1477, 0.5327], ["O", 0.6486, 0.5605, 0.0168], ["O", 0.1414, 0.2539, 0.8867], ["O", 0.6312, 0.2545, 0.7563], ["Nb", 0.5965, 0.9186, 0.4575], ["Nb", 0.4216, 0.4937, 0.6005], ["O", 0.5622, 0.2347, 0.2503], ["O", 0.0268, 0.9556, 0.567], ["Ga", 0.3492, 0.7421, 0.198], ["O", 0.9837, 0.3928, 0.2247], ["Nb", 0.412, 0.2231, 0.2085], ["Nb", 0.983, 0.2607, 0.6603], ["O", 0.939, 0.5099, 0.407], ["Ga", 0.8624, 0.1159, 0.0264], ["Nb", 0.5805, 0.7451, 0.7143], ["Nb", 0.6735, 0.105, 0.8051], ["O", 0.6663, 0.8616, 0.0481], ["O", 0.1291, 0.6626, 0.5708], ["O", 0.3551, 0.3586, 0.6478], ["O", 0.2709, 0.7653, 0.8096], ["Nb", 0.7505, 0.5811, 0.9105], ["O", 0.7734, 0.4956, 0.5852], ["O", 0.7039, 0.6817, 0.7676], ["Nb", 0.4178, 0.1074, 0.9851], ["O", 0.0136, 0.7947, 0.4063], ["O", 0.715, 0.0788, 0.6535], ["O", 0.4099, 0.4997, 0.453], ["O", 0.5041, 0.64, 0.6417], ["Ga", 0.3786, 0.4979, 0.3003], ["O", 0.7, 0.2815, 0.5354], ["O", 0.6963, 0.6782, 0.1924], ["O", 0.2879, 0.8735, 0.2533], ["O", 0.302, 0.5799, 0.677], ["O", 0.0436, 0.2187, 0.3543], ["O", 0.6743, 0.9384, 0.8289], ["O", 0.7477, 0.1217, 0.1284], ["O", 0.0171, 0.1045, 0.0343], ["O", 0.255, 0.4146, 0.8391], ["O", 0.0133, 0.3788, 0.7698], ["O", 0.8707, 0.5108, 0.9709], ["O", 0.8154, 0.7251, 0.9424], ["O", 0.4939, 0.7882, 0.1853]]}, "structure_after_r2scan": {"lattice_angstrom": [[12.387, -0.106, 0.192], [-0.106, 12.121, 0.287], [0.192, 0.287, 11.942]], "sites_fractional": [["O", 0.9381, 0.0096, 0.3356], ["Nb", 0.7487, 0.1549, 0.509], ["Nb", 0.1167, 0.8481, 0.5196], ["O", 0.4967, 0.7691, 0.853], ["Nb", 0.6417, 0.8222, 0.1989], ["O", 0.8109, 0.8411, 0.2461], ["O", 0.2656, 0.8513, 0.4929], ["Nb", 0.022, 0.0847, 0.4258], ["O", 0.7171, 0.462, 0.8076], ["O", 0.9851, 0.118, 0.734], ["Nb", 0.2634, 0.2851, 0.7696], ["O", 0.6197, 0.7909, 0.3803], ["O", 0.1119, 0.8376, 0.6897], ["O", 0.1206, 0.9938, 0.858], ["O", 0.3272, 0.7314, 0.0471], ["Nb", 0.9061, 0.3961, 0.0917], ["O", 0.7654, 0.4198, 0.1577], ["O", 0.3621, 0.949, 0.9299], ["Nb", 0.8633, 0.8554, 0.3814], ["O", 0.3926, 0.2444, 0.0516], ["O", 0.6333, 0.9699, 0.2703], ["Nb", 0.0229, 0.966, 0.7421], ["O", 0.8692, 0.9586, 0.0088], ["O", 0.5357, 0.0976, 0.8933], ["O", 0.5667, 0.4469, 0.6278], ["O", 0.3191, 0.1635, 0.8439], ["O", 0.8359, 0.2927, 0.685], ["O", 0.1575, 0.9991, 0.4077], ["O", 0.887, 0.2702, 0.0256], ["O", 0.7833, 0.1853, 0.3423], ["Nb", 0.7821, 0.8753, 0.9271], ["O", 0.8279, 0.7106, 0.4548], ["Nb", 0.3589, 0.8017, 0.9134], ["O", 0.4603, 0.0604, 0.1217], ["O", 0.5188, 0.4999, 0.2329], ["O", 0.3126, 0.6122, 0.2689], ["O", 0.6238, 0.0862, 0.4378], ["Nb", 0.1814, 0.671, 0.7027], ["O", 0.7825, 0.1273, 0.8896], ["Nb", 0.82, 0.5569, 0.4482], ["O", 0.3638, 0.3417, 0.2639], ["O", 0.2458, 0.0832, 0.0507], ["O", 0.45, 0.9449, 0.4224], ["O", 0.0923, 0.5852, 0.8007], ["O", 0.1782, 0.4349, 0.3546], ["Nb", 0.6596, 0.5262, 0.199], ["Nb", 0.0956, 0.436, 0.8762], ["O", 0.1601, 0.2451, 0.6766], ["O", 0.9024, 0.8957, 0.7951], ["Nb", 0.6937, 0.3793, 0.6816], ["Nb", 0.3102, 0.9581, 0.3633], ["O", 0.0544, 0.4467, 0.0222], ["Nb", 0.1368, 0.1132, 0.9577], ["O", 0.7132, 0.5144, 0.3525], ["O", 0.5877, 0.8634, 0.6058], ["Nb", 0.0492, 0.3803, 0.3703], ["O", 0.3337, 0.1065, 0.3013], ["O", 0.7673, 0.9386, 0.4655], ["Nb", 0.6751, 0.1251, 0.2605], ["O", 0.0203, 0.344, 0.5325], ["O", 0.9104, 0.1522, 0.523], ["O", 0.6477, 0.5514, 0.0216], ["O", 0.1375, 0.2635, 0.9006], ["O", 0.6301, 0.2544, 0.7559], ["Nb", 0.6002, 0.9175, 0.451], ["Nb", 0.4238, 0.4978, 0.605], ["O", 0.56, 0.226, 0.239], ["O", 0.0309, 0.9807, 0.5716], ["Ga", 0.3587, 0.7349, 0.1985], ["O", 0.9793, 0.3734, 0.2254], ["Nb", 0.4114, 0.2143, 0.2062], ["Nb", 0.9786, 0.2669, 0.6654], ["O", 0.9505, 0.5079, 0.3955], ["Ga", 0.8635, 0.1131, 0.0243], ["Nb", 0.5756, 0.7468, 0.7173], ["Nb", 0.6684, 0.1023, 0.8051], ["O", 0.672, 0.8679, 0.0512], ["O", 0.1191, 0.6882, 0.5622], ["O", 0.3679, 0.3628, 0.6696], ["O", 0.2664, 0.7563, 0.8052], ["Nb", 0.7475, 0.5776, 0.91], ["O", 0.7885, 0.4933, 0.5856], ["O", 0.6938, 0.6781, 0.7673], ["Nb", 0.408, 0.0966, 0.9866], ["O", 0.0156, 0.8202, 0.4111], ["O", 0.7085, 0.0829, 0.6509], ["O", 0.4081, 0.4905, 0.4576], ["O", 0.4941, 0.6444, 0.6504], ["Ga", 0.3758, 0.4861, 0.3041], ["O", 0.6974, 0.2887, 0.5317], ["O", 0.6975, 0.6745, 0.1914], ["O", 0.2993, 0.8649, 0.2514], ["O", 0.2919, 0.581, 0.6586], ["O", 0.0713, 0.2167, 0.3606], ["O", 0.6801, 0.9347, 0.8269], ["O", 0.7506, 0.118, 0.1293], ["O", 0.015, 0.1062, 0.0433], ["O", 0.2437, 0.4285, 0.8401], ["O", 0.0008, 0.3744, 0.7783], ["O", 0.8648, 0.5085, 0.9696], ["O", 0.8073, 0.7236, 0.9395], ["O", 0.5002, 0.7833, 0.1891]]}, "run_times": ["r²SCAN and HSE06 on the channel's crystal in our DFT code (4 atoms): 11 s on 16 vCPUs (Intel Xeon).", "melt and quench of the insulator on the channel with PET-MAD, 10 runs (279 atoms): 585 to 1,452 s each on 16 vCPUs (AMD EPYC, Intel Xeon).", "r²SCAN relaxation of the stack in our DFT code, 10 runs (369 atoms): 603 to 1,442 s each on 16 vCPUs (Intel Xeon).", "melt, quench and vibrations of the glass with PET-MAD, on its energy's gradient, 6 runs (102 atoms): 3,285 to 3,329 s each on 4 vCPUs (AMD EPYC).", "r²SCAN relaxation of the glass in our DFT code, 6 runs (102 atoms): 168 to 467 s each on 16 vCPUs (AMD EPYC, Intel Xeon).", "levels of the glass in our DFT code, once with HSE06 and twice with dielectric-dependent PBE0, 6 runs (102 atoms): 267 to 766 s each on 16 vCPUs (AMD EPYC, Intel Xeon)."]}